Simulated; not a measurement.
{"formula": "Bi4Ta2O11", "space_group": "P-1", "property": "surface energy and band edges", "of": {"face": "(0 1 0)", "termination": "BiO, with O at 0.27 Å beneath it as cut"}, "method": {"name": "r²SCAN on a slab, with HSE06 for the band edges that are marked so", "program": "dft", "known_error": "In our tests on ten faces, ionisation energies were on average 0.4 eV off in HSE06 and 0.8 in r²SCAN, and up to 1.1 and 1.7 too low (MgO), and seven faces' affinities 0.3 and 0.4 eV off on average, and up to 0.9 and 1.2; the surface energy is untested."}, "notes": ["The cut breaks 12.2 Bi–O (2.21 to 2.66 Å) and 3.0 Ta–O (1.98 Å) bonds per nm², for the two new faces together.", "The slab is bare and stoichiometric. A learned potential (PET-OMat) chose its cut and starting positions, from which r²SCAN relaxed it, with its middle held. A reconstruction may have been missed.", "The remaining notes are on the crystal's structure and ground state.", "With spin–orbit coupling a gap in r²SCAN is usually too narrow, so it needn't be nearer the real one than the gap without."], "caution": "The crystal's structure or ground state is in some doubt; see the notes after the results.", "values": {"surface_energy_J_per_m2": 0.61, "ionisation_energy_eV": 5.72, "electron_affinity_eV": 2.42, "ionisation_energy_hse06_eV": 6.2, "electron_affinity_hse06_eV": 2.14, "gap_at_face_eV": 3.29, "tensile_surface_stress_averaged_over_directions_N_per_m": 0.5, "outer_atoms_move_out_from_slab_middle_A": {"O": -0.07, "Bi": -0.27}}, "structure": {"cell": {"a": 6.613, "b": 7.668, "c": 9.942, "alpha": 79.01, "beta": 89.57, "gamma": 89.87}, "sites": [["Bi", "2i", 0.0679, 0.0488, 0.3169], ["Bi", "2i", 0.1096, 0.5459, 0.3317], ["Bi", "2i", 0.2491, 0.8732, 0.023], ["Bi", "2i", 0.2644, 0.3749, 0.0196], ["Ta", "2i", 0.4105, 0.2024, 0.6906], ["Ta", "2i", 0.4155, 0.703, 0.6865], ["O", "2i", 0.0408, 0.0875, 0.1049], ["O", "2i", 0.0947, 0.6131, 0.118], ["O", "2i", 0.1316, 0.2576, 0.651], ["O", "2i", 0.1315, 0.6565, 0.673], ["O", "2i", 0.2832, 0.2691, 0.2623], ["O", "2i", 0.2862, 0.8542, 0.2629], ["O", "2i", 0.3428, 0.9464, 0.713], ["O", "2i", 0.3884, 0.1754, 0.8947], ["O", "2i", 0.4123, 0.6335, 0.9014], ["O", "2i", 0.4821, 0.4537, 0.685], ["O", "2i", 0.4941, 0.7823, 0.4998]], "relaxed_in": "r²SCAN", "starting_structure": "a calculated one from the Materials Project", "slab": {"atoms": 102, "thickness_A": 22.6, "surface_cell": {"a": 6.61, "b": 9.94, "gamma": 90.4}}}, "ground_state": {"method": "r²SCAN", "program": "dft", "energy_above_hull_meV_per_atom": 0, "magnetic_order": "none"}, "notes_on_the_results": {"notes": ["The values leave out spin–orbit coupling, which takes the crystal's gap from 3.29 to 2.91 eV, and can move both band edges.", "The remaining notes are on the crystal's structure and ground state.", "The ground state's band edges weren't searched for again with spin–orbit coupling, so its gap with that may be too wide.", "Without spin–orbit coupling, a wide gap in r²SCAN of an oxide of Bi is typically within about 10% of the measured edge of absorption."]}, "run_times": {"this_property": ["The learned potential PET-OMat, first guess at the structure, which DFT may not use (34 atoms): 13 s on 4 vCPUs (AMD EPYC).", "The learned potential PET-OMat, screening and relaxations of candidate slabs, 4 runs: from 79 s (at most 128 atoms, 1 face) to 9.7 min (at most 128 atoms, 13 faces) on 16 vCPUs, summing to 18 min.", "r²SCAN relaxation in a fixed cell, 6 runs (cell with vacuum): from 40 s (68 atoms, 6 k-points, 10 steps) to 2.8 min (102 atoms, 6 k-points, 10 steps) on 16 vCPUs, summing to 8.6 min.", "r²SCAN relaxation in a fixed cell (68 atoms, 9 k-points, cell with vacuum, 12 steps): 5 s on one H100 GPU.", "r²SCAN single point, 4 runs: from 16 s (34 atoms, 30 k-points) to 69 s (68 atoms, 6 k-points, cell with vacuum) on 4 vCPUs, summing to 3.0 min.", "r²SCAN single point, 8 runs (cell with vacuum): from 17 s (68 atoms, 4 k-points) to 62 s (102 atoms, 12 k-points) on 16 vCPUs, summing to 4.3 min.", "r²SCAN single point (102 atoms, 12 k-points, cell with vacuum): 5 s on one H100 GPU.", "r²SCAN single point with band energies (102 atoms, 6 k-points, bands at 17 k-points, cell with vacuum): 6 s on one H100 GPU.", "r²SCAN single point with band energies, 3 runs: from 10 s (34 atoms, 18 k-points, bands at 1 k-point) to 1.8 min (102 atoms, 12 k-points, bands at 17 k-points, cell with vacuum) on 16 vCPUs, summing to 3.6 min.", "r²SCAN single point with band energies (34 atoms, 18 k-points, bands at 1 k-point): 15 s on 4 vCPUs (AMD EPYC 9R45).", "HSE06 single point with band energies (34 atoms, 18 k-points, bands at 2 k-points): 86 s on 16 vCPUs (Intel Xeon).", "HSE06 single point (68 atoms, 4 k-points, cell with vacuum): 25 min on 32 vCPUs (AMD EPYC).", "HSE06 single point, 2 runs (68 atoms, 4 k-points, cell with vacuum): 82 min to 1.7 h each on 16 vCPUs (AMD EPYC).", "Together these used 72 vCPU-hours and 15 s of an H100.", "These runs were for 4 cuts of its faces together."]}}